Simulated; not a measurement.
{"formula": "SrCeTi2O6", "space_group": "I-42m", "property": "magnetic ordering temperature, exchange couplings and magnons", "method": {"name": "r²SCAN linear response, with a classical Monte Carlo", "program": "The DFT code and UppASD 6.0.2", "known_error": "Our tests had too few crystals with such spins to give its error, but a weak ferromagnet's temperature can be over ten times too high."}, "notes": ["These values belong to the calculated collinear order, which may well not be the real one, and another order would have others.", "The spins are turned slightly, with all the electrons free to relax, and the energy is mapped on E = −Σ J e·e over pairs of unit vectors, so a positive J favours parallel spins.", "The response is on a k-mesh of 729 points, with 112 empty bands and a smearing of 0.1 eV.", "The response leaves out the U with which the crystal was relaxed.", "The Curie–Weiss temperature is much rougher than an ordering temperature, and can have the wrong sign where couplings compete.", "The remaining notes are on the crystal's structure and ground state.", "r²SCAN+U can choose the wrong magnetic order, or give one to a crystal that really has none."], "caution": "Some of these results are doubtful; see the notes after them.", "structure": {"cell": {"a": 5.507, "c": 7.944}, "sites": [["Sr", "2a", 0, 0, 0], ["Ce", "2b", 0, 0, 0.5], ["Ti", "4d", 0, 0.5, 0.25], ["O", "4c", 0, 0.5, 0], ["O", "8i", 0.2024, 0.2024, 0.2573]], "relaxed_in": "r²SCAN+U (U = 1 eV on Ce and 1.4 eV on Ti)", "starting_structure": "a calculated one, made by putting other elements into a structure from the Materials Project or the Crystallography Open Database and relaxing it with the learned potential PET-OMat"}, "values": {"curie_temperature_K": null}, "ground_state": {"method": "r²SCAN+U", "program": "dft", "energy_above_hull_meV_per_atom": 19, "magnetic_order": "ferrimagnetic"}, "notes_on_the_results": {"notes": ["Because of the f moments of Ce, none of the figures below is given as a value.", "An oxide or a halide without a gap is often a false metal, whose couplings can be far from the real crystal's.", "In this calculation it is a metal. Its spins are Ce 1.01 and Ti 0.34 μB, with what they induce around them. Spin–orbit coupling is left out, and the functional describes the f moments of Ce badly, so what follows may be far from the truth.", "The chief couplings in meV, each with the first atom's number of such neighbours and how their spins lie: Ce–Ti −1.1 (8 at 3.39 Å, opposed), −0.21 (16 at 6.47 Å, opposed); Ti–Ti +11.0 (4 at 3.89 Å, parallel), +12.6 (2 at 3.97 Å, parallel), −0.36 (8 at 5.56 Å, parallel), −0.8 (8 at 6.79 Å, parallel). They are chosen by strength, number and nearness, and the strongest left out is Ti–Ti −1.9 (2 at 7.94 Å, parallel).", "All of one atom's couplings add up to: Ce +14.1, Ti +55.0 meV. In such a sum each counts as positive where it favours this order. The model fades them out between 7 and 14 Å, and each sum is of the faded ones, though the chief couplings are given whole. In the model, parallel spins lie 8.9 meV per spin above this order, with the structure held.", "This order isn't quite stable in the model, but cooling it in UppASD finds nothing that is lower by a thousandth of its energy.", "In a classical Monte Carlo (UppASD) it orders at 81 K, against 197 K in mean field. In one direction its order has next to no stiffness, since its layers or chains are hardly coupled or since couplings cancel, and a lone layer or chain of such spins never quite orders. So the Monte Carlo's figure is only an estimate: the temperature at which the order spreads across the finite sample that was simulated, or across one of its layers. Whether and where the real crystal orders would depend on its anisotropy and on quantum fluctuations, which are left out. Couplings that oppose this order cancel 33% of those that favour it. The Monte Carlo's figure is sensitive to errors in that share. The Curie–Weiss temperature is +9.3 K. In a ferrimagnet the Curie–Weiss temperature describes only the susceptibility far above the transition, and says little about the transition itself.", "Magnons, by UppASD's linear spin-wave theory without anisotropy: their band is 663 meV wide, and the long waves depend too much on distant couplings to be settled. The higher magnons would be broadened by the electrons' spin flips. The model holds these small moments at a fixed size, so its magnons may be far off.", "The remaining notes are on the crystal's structure and ground state.", "Another structure of this formula, one built by analogy with a form of CaPrTi₂O₆, in space group Pc, lies 14 meV per atom below the crystal.", "The Ti ions lie on a symmetry axis and, by a rough count from the net moment, may have their d level partly filled, and no run started from a Jahn–Teller distortion that alternates from ion to ion. So r²SCAN+U could have missed a gap that needs such a distortion, or an order of the orbitals or charges.", "The crystal comes out as a metal with its U, which suits insulators: a U favours moments, and an order of charges or orbitals that would open a gap can be missed."]}, "run_times": {"this_property": ["r²SCAN single point (10 atoms, 5×5×5 k-mesh, spin-polarised, light settings): 27 s on 4 vCPUs (Intel Xeon).", "r²SCAN single point with exchange couplings (10 atoms, 9×9×9 k-mesh, spin-polarised): 17 min on 16 vCPUs (Intel Xeon).", "UppASD, classical Heisenberg Monte Carlo temperature scan with the model's ground state and spin waves (3 spins and 405 couplings per cell, supercells of some thousands of spins): 49 s on 16 vCPUs (AMD EPYC).", "Together these used 4.7 vCPU-hours."]}}